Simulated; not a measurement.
{"formula": "Bi", "space_group": "Cmmm", "property": "optical response and colour of a metal", "method": {"name": "r²SCAN+rVV10", "program": "dft", "known_error": "In our tests on 21 metals, its reflectance near 633 nm missed the measured one by 4 percentage points in the median, but by 19 to 28 in copper, TiN and AuAl₂, and in an earlier test by 38 in VN."}, "notes": ["The spectrum is that of independent particles, without local fields or spin–orbit coupling. The free electrons' damping isn't calculated, but taken as 0.1 eV. The transitions between bands are smeared by 0.1 eV, and their lifetimes, which would smooth peaks and dips, are left out.", "A reflectance is a flat surface's at normal incidence, and the colour is that of its mirror reflection in daylight. They and ε are means over polarisations. The film is free-standing and has that mean ε, and the sunlight is AM1.5G. The sphere is far smaller than the wavelength, and a value for a range is a mean over photon energy.", "The lowest plasmon is taken as the first energy at which ε₁ rises through zero with an ε₂ under 2, or under 5 if that zero is sharp. The strongest peak of energy loss can lie far higher."], "values": {"unscreened_plasma_energy_of_free_electrons_eV": 9.69, "least_unscreened_plasma_energy_over_polarisations_eV": 6.08, "polarisation_of_plasmon_and_onset": "along b", "lowest_plasmon_eV": 5.25, "interband_onset_eV": null, "reflectance_percent": {"450 nm": 96, "550 nm": 96, "633 nm": 96, "650 nm": 96}, "permittivity_at_633_nm": {"ε1": -35, "ε2": 4.8}, "interband_ε2": {"0.5 eV": 106, "0.75 eV": 88, "1 eV": 39, "1.25 eV": 17, "1.5 eV": 9.1, "2 eV": 3.3, "3 eV": 0.8, "5 eV": 0.34}, "plasmonic_quality_−ε1/ε2_at_633_nm": 7.2, "colour_CIELAB": {"L*": 98, "a*": 0, "b*": 0, "C*": 0}, "sunlight_absorbed_by_an_opaque_piece_percent": 4, "daylight_through_a_10_nm_film_percent": 25, "width_of_hyperbolic_range_eV": 0.0, "absorption_of_a_small_sphere_in_water_um2_per_um3": {"400 to 700 nm": 2.0, "700 to 1350 nm": 0.4}, "mean_interband_ε2_from_800_to_2500_nm": 47}, "structure": {"cell": {"a": 4.571, "b": 13.702, "c": 6.522}, "sites": [["Bi", "4k", 0, 0, 0.2384], ["Bi", "8n", 0, 0.3339, 0.2596]], "relaxed_in": "r²SCAN+rVV10", "starting_structure": "a calculated one from the Open Quantum Materials Database"}, "ground_state": {"method": "r²SCAN+rVV10", "program": "dft", "energy_above_hull_meV_per_atom": 53, "magnetic_order": "none"}, "notes_on_the_results": {"notes": ["The free electrons' plasma energy is 9.69 eV (11.0 along a, 11.2 along b and 6.1 along c). The plasmon is given for light polarised along b, where the crystal conducts best. With the transitions between bands, the lowest plasmon lies at 5.25 eV, where that polarisation's ε₁ rises through zero and ε₂, with the free electrons' part, is 0.41. By axis, the lowest plasmons are: 5.25 eV along a, 5.25 eV along b and 5.29 eV along c.", "Up to 8 eV, the mean ε₂ of the transitions between bands has a local peak of 7.9 at 6.4 eV. For light polarised along b, the ε₂ of the transitions between bands is already over 1 at 0.3 eV, the lowest energy that is looked at, so no onset is given. But it falls under 1 higher up. Counting only energies below 5 eV, it stays there longest from 1.69 eV, and that stretch ends at 5.62 eV. A clear window, in which it stays under 1 just above the plasmon, is looked for only where the plasmon lies under 5 eV.", "At 633 nm, depending on the polarisation, it reflects 98% along a, 98% along b and 92% along c, a contrast of 5 points by the unrounded values.", "Between 0.5 and 5 eV, a small sphere of it in water absorbs with its most prominent peak at 4.38 eV, where its cross-section for each volume is 1107 μm² per μm³ and ε is −3.5 + 0.33i for the polarisation that absorbs most. The sphere's plasmon needs ε₁ near −3.5 and a small ε₂.", "From 6.40 eV to 6.53 eV, ε₁ is negative for one polarisation and positive for another. But to count as hyperbolic it has to be larger in size than ε₂ in both, and no such range is 0.05 eV wide. Within that stretch it comes nearest at 6.46 eV, where ε is −1.2 + 8.4i along a, −1.3 + 8.3i along b and 1.2 + 6.8i along c.", "The remaining notes are on the crystal's structure and ground state.", "The crystal's relaxation began in space group C2/m with 6 atoms in the primitive cell, and ended within 0.03 Å of the higher symmetry of space group Cmmm.", "The crystal lies 53 meV per atom above another structure of this formula, a measured one (COD 9009658) in space group R-3m."]}, "run_times": {"this_property": ["r²SCAN+rVV10 single point with independent-particle optics (6 atoms, 320 k-points, 80-point k-mesh for the optics, 103 bands, k·p interpolation between the k-points): 2.6 min on 4 vCPUs (Intel Xeon)."]}}